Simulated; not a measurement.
{"formula": "RbCeMnS3", "space_group": "Cmcm", "property": "magnetic ground state among collinear orders", "method": {"name": "r²SCAN+rVV10", "program": "our DFT code", "known_error": "On compounds of Ce, Yb and the actinides in our tests, it told rightly whether a magnet has a net moment or is an antiferromagnet in 29 of 41, and gave moments to 30 of 43 that have no magnetic order. Its competing phases and elements may have used any of our builds. Put on one zero, their energies agreed within 0.13 meV per atom in nine of ten, but about one magnetic run in fifty ended in another state."}, "notes": ["The moments are spins alone, and a site's is that within a sphere whose radius is about 0.4 of its atom's shortest bond.", "A label such as S2 counts that element's sites, in the structure's order.", "r²SCAN leaves the 4f electron of trivalent Ce at the Fermi level, which can make an insulator a metal. A partly filled 4f shell has several states in r²SCAN, and a calculation can end in one that is up to 0.1 eV per atom above the lowest.", "Beside the open 4f shell of trivalent Ce, Eu or Yb, the gap in r²SCAN+rVV10 usually opens at the 4f levels, and was 4 to 8 times too narrow in our tests on five oxides.", "The moment on Ce is the spin alone, without the orbital moment, which opposes the spin and is usually larger."], "caution": "Some of these results are doubtful; see the notes after them.", "structure": {"cell": {"a": 4.171, "b": 14.301, "c": 11.089}, "sites": [["Rb", "4c", 0, 0.2592, 0.25], ["Ce", "4a", 0, 0, 0], ["Mn", "4c", 0, 0.5371, 0.25], ["S", "4c", 0, 0.9455, 0.25], ["S", "8f", 0, 0.3758, 0.5699]], "relaxed_in": "r²SCAN+rVV10", "starting_structure": "a calculated one from the Alexandria database"}, "values": {"magnetic_order": "antiferromagnetic", "kind_of_order_is_decided_in_this_method": true, "net_moment_μB_per_formula_unit": 0.0, "site_moments_μB": {"Ce": [0.98, -0.98], "Mn": [4.01, -4.01], "S2": [0.04, -0.04]}, "list_of_orders_from_another_structure_or_filling": [{"order": "the ground state's order (spins opposed in all of the Mn–Mn pairs at 4.20 Å, none at 5.66 Å, half at 7.45 Å and half of the Ce–Mn pairs at 7.15 Å)", "energy_meV_per_magnetic_atom": -72}, {"order": "spins opposed in all of the Mn–Mn pairs at 4.20 Å, all at 5.66 Å, half at 7.45 Å and all of the Ce–Mn pairs at 7.15 Å", "energy_meV_per_magnetic_atom": -71}, {"order": "spins opposed in all of the Mn–Mn pairs at 4.20 Å, all at 5.66 Å, half at 7.45 Å and none of the Ce–Mn pairs at 7.15 Å", "energy_meV_per_magnetic_atom": -71}, {"order": "Ce opposed to Mn (spins opposed in none of the Mn–Mn pairs at 4.20 Å, none at 5.66 Å, none at 7.45 Å and all of the Ce–Mn pairs at 7.15 Å)", "energy_meV_per_magnetic_atom": -21}, {"order": "parallel spins", "energy_meV_per_magnetic_atom": 0}]}, "ground_state": {"method": "r²SCAN+rVV10", "program": "our DFT code", "energy_above_hull_meV_per_atom": 31}, "repeats": [{"of": "relaxation and ground state", "report": ["VASP relaxed RbCeMnS₃ again in r²SCAN+rVV10, from our DFT code's structure but with its own starting spins, with VASP's own PAW files and energies of the elements. Our DFT code's values are in brackets.", "It has space group Cmcm, with a = 4.185 Å (4.171 Å), b = 14.317 Å (14.301 Å), c = 11.018 Å (11.089 Å), and no atom shifted by more than 0.022 Å within the cell.", "Formation energy: −1.762 eV per atom (−1.770).", "Volume: 27.51 Å³ per atom (27.56).", "Gap: 0.21 eV (0.69).", "Net moment: 4.00 μB per formula unit (0.00).", "Largest site moment: 4.04 μB (4.01).", "Magnetism: ferrimagnetic, with a net moment of 4.00 μB per formula unit (μ₀M = 0.282 T). Spins are opposed in all of the Ce–Mn pairs at 3.50 Å and in none of the Ce–Ce pairs at 4.19 Å. The moments within atomic spheres, whose radii are about 0.4 of each atom's shortest bond and so grow with it, are Ce −0.86, Mn 4.04, S1 0.07, S2 0.05 μB.", "This is the lowest state found from ten collinear starts. On the structure relaxed from parallel spins, rougher runs with fewer k-points give the states these energies in meV per Ce or Mn atom, by the share of pairs that are opposed: this order (none of Mn–Mn at 4.14 Å, none at 5.64 Å, all of Ce–Mn at 3.50 Å and all at 7.19 Å), −101; none of Mn–Mn at 4.14 Å, none at 5.64 Å, all of Ce–Mn at 3.50 Å and none at 7.19 Å, −80; none of Mn–Mn at 4.14 Å, all at 5.64 Å, half of Ce–Mn at 3.50 Å and half at 7.19 Å, −80; all of Mn–Mn at 4.14 Å, all at 5.64 Å, half of Ce–Mn at 3.50 Å and all at 7.19 Å, −53; parallel, 0. With each relaxed and with the full k-points, this state lies 83 meV per Ce or Mn atom below parallel spins. The list leaves out further states, from −52 up."], "run_times": {"this_calculation": ["VASP, r²SCAN+rVV10 single point (12 atoms, 20 k-points, spin-polarised, light settings): 24 min on 4 vCPUs (Intel Xeon).", "VASP, r²SCAN+rVV10 single point, 15 runs (spin-polarised): from 14 min (12 atoms, 120 k-points, light settings) to 4.1 h (24 atoms, 72 k-points, light settings) on 16 vCPUs, summing to 23 h.", "The learned potential PET-OMat, finite-difference Hessian to precondition DFT's relaxation, 2 runs (12 atoms): 5 to 7 s each on 4 vCPUs (AMD EPYC).", "VASP, r²SCAN+rVV10 relaxation, 3 runs (12 atoms, spin-polarised): from 76 min (48 k-points, 4 steps) to 3.7 h (80 k-points, 8 steps) on 16 vCPUs, summing to 7.2 h.", "VASP, r²SCAN+rVV10 single point with band energies (12 atoms, 80 k-points, bands at 116 k-points, spin-polarised): 35 min on 16 vCPUs (Intel Xeon).", "Together these used 495 vCPU-hours."]}}], "notes_on_the_results": {"notes": ["By their coarse meshes of k-points, the list's energies can be several meV off.", "Mn spins are opposed in all of the Mn–Mn pairs at 4.17 Å and in none at 5.64 Å. Ce spins are opposed in all of the Ce–Ce pairs at 4.17 Å and in all at 5.54 Å.", "This is the lowest state found from 11 collinear starts. The list's distances and energies, per Ce or Mn atom, are from rougher runs with fewer k-points, on the structure to which parallel spins first relaxed. With the two compared states relaxed and with the full k-points, this state lies 29 meV per Ce or Mn atom below parallel spins. The list leaves out further states, from −55 up. In the list, the state at 0 is a metal.", "Parallel spins gain 46 meV per Ce or Mn atom in another structure, to which an opposed order led, and the comparison allows for that. Much of that gain may come from another filling of the f orbitals, and not from the atoms' moves.", "The list is from before parallel spins gained 46 meV per Ce or Mn atom, so its differences hold much of that gain, and aren't couplings of the spins."]}}